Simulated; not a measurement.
{"formula": "CaGa2Se4", "space_group": "Fddd", "property": "point defect", "of": {"defect": "Mg on Ga's site", "site": ["Ga", "32h", 0.0848, 0.3044, 0.2497]}, "method": {"name": "HSE06 supercell at one k-point, with the atoms held where r²SCAN left them after a search in PBEsol, and corrected for its size", "program": "VASP 6.6.1, with our DFT code for the band gap and the permittivities, and pydefect 0.10.1 for the correction", "known_error": "Only two deep acceptors' levels were checked, which were 0.06 and 0.13 eV deeper than measured; it binds localised holes less deeply than our study in r²SCAN, by up to 2 eV in the widest gaps."}, "notes": ["Only the nearest neighbours are listed, so longer bonds may be left out.", "The remaining notes are on the crystal's structure and ground state.", "The gap in r²SCAN is typically 20 to 30% too narrow, by our tests."], "caution": "Some of these results are doubtful; see the notes after them.", "values": {"host_band_gap_eV": 3.03, "stable_charges": [0, -1], "further_charges_may_be_stable": true, "transition_levels": [{"charges": "0/-1", "above_valence_band_eV": null, "below_conduction_band_eV": null}]}, "structure": {"origin_choice": 2, "cell": {"a": 12.737, "b": 21.107, "c": 21.213}, "sites": [["Ca", "8a", 0.125, 0.125, 0.125], ["Ca", "8b", 0.125, 0.125, 0.625], ["Ca", "16g", 0.125, 0.125, 0.3729], ["Ga", "32h", 0.0848, 0.3044, 0.2497], ["Ga", "32h", 0.1237, 0.2612, 0.7506], ["Se", "32h", 0.0021, 0.0932, 0.2486], ["Se", "32h", 0.016, 0.083, 0.7514], ["Se", "32h", -0.0016, 0.2502, 0.1631], ["Se", "32h", 0.0016, 0.2501, 0.6636]], "relaxed_in": "r²SCAN", "starting_structure": "a measured one from the Crystallography Open Database"}, "ground_state": {"method": "r²SCAN", "program": "our DFT code", "energy_above_hull_meV_per_atom": 0, "magnetic_order": "none"}, "notes_on_the_results": {"notes": ["Charges from +1 to −1 were calculated, in a supercell of 56 atoms whose images lie 12.3 Å apart. There, at one mean-value k-point, away from Γ, VASP relaxed ten defect structures with PBEsol, and then, with r²SCAN, the best at each charge that the defect held. A relaxation stops, often at its first step in the second functional, once it is predicted to gain under 4 meV more in the first or 8 meV in the second, and that gain is counted. One that runs out of steps may have up to 50 meV left. The size correction (after Kumagai and Oba) uses a static permittivity of 9.8 to 12.6 by axis. Of two sites it is on the one that is lowest at a charge of −1, by 0.07 eV in PBEsol. Its other charges were started only there, and on another site its levels may differ.", "VASP then ran HSE06 on three of the defect's structures and on the perfect cell, with the atoms held. Those are the states that were stable in r²SCAN or might become so, and the hybrid hasn't tested any other charge. The valence-band top is the perfect cell's highest level, moved by r²SCAN's step from its k-point to the true top, and the gap of 3.0 eV is HSE06's by our DFT code.", "As the Fermi level rises through the gap, the defect's charge goes from 0 to −1. (0/−1) isn't settled: at a charge of 0, the study in r²SCAN, with self-interaction taken out, traps its hole, and the hybrid binds it less than that study does, and by under 0.6 eV if at all, on a structure from that study. It isn't known whether the defect can turn positive.", "Counting from the valence-band top, the study from r²SCAN's energies, in the same gap, has (0/−1) at 0.46 eV. That study's energy at a charge of 0 isn't plain r²SCAN's, whose self-interaction tends to spread a carrier. The trapped hole's energy is taken from its orbital, as calculated in the same structure without that carrier.", "At a charge of −1, it has 4 Se at 2.49 to 2.56 Å, where Ga had 4 Se at 2.39 to 2.43 Å.", "With self-interaction taken out, the study in r²SCAN traps a hole 0.46 eV from the valence-band top, at a charge of 0. Methods can differ by half an eV or more on such a carrier, even on one structure.", "These further numbers aren't settled. A state at a charge of 0 isn't counted, since a carrier is bound less than in r²SCAN with its self-interaction taken out. If it is counted, then by HSE06's own states, at 0 and −1, (0/−1) lies 0.26 eV above the valence-band top. The energy of so spread a hole depends on the cell. At its one k-point, the perfect crystal's highest filled level lies 0.20 eV below the valence-band top, and the hole gains up to 0.09 eV by exchange with itself.", "No starting structure put a second hole into the first one's distortion, so a state with two may lie lower than any here, which would deepen its level or add one.", "HSE06 often makes so wide a gap too narrow, by a few tenths of an eV or, in the widest, by over 2 eV, so levels may lie further from one edge or both than is given, and one just inside the true gap may be missed.", "The remaining notes are on the crystal's structure and ground state.", "An estimate puts this formula's other structure higher. It rests on a stored DFT result in our DFT code's r²SCAN+rVV10, shifted by a fit to the scale of our DFT code's r²SCAN. Only the shift depends on a structure that a learned potential relaxed."]}, "run_times": {"this_property": ["Our DFT code, r²SCAN single point (56 atoms, 2×2×2 k-mesh): 39 s on 4 vCPUs (AMD EPYC).", "Our DFT code, HSE06 single point with band energies (56 atoms, 4 k-points, bands at 3 k-points): 15 min on 32 vCPUs (AMD EPYC).", "Our DFT code, r²SCAN single point with band energies (56 atoms, 3×3×3 k-mesh, bands at 4 k-points): 35 s on 16 vCPUs (AMD EPYC).", "Our DFT code, r²SCAN DFPT Γ-point phonons, permittivity and Born charges with their ground state (56 atoms, 16 k-points, further k-points of its own for the field's response): 9.6 min on 16 vCPUs (AMD EPYC).", "pydefect, finite-size charge corrections, 19 runs: 2 to 6 s each on 4 vCPUs, summing to 49 s.", "Its runs, timed or not, include those on the perfect crystal, and the semilocal search for the defect's structures."]}}